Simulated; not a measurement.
{"formula": "Sr2AgPbCl8", "space_group": "P-1", "property": "refractive index and optical absorption", "method": {"name": "r²SCAN+rVV10 by independent particles, moved to HSE06's gap, without excitons, local fields, phonons or spin–orbit coupling", "program": "dft", "known_error": "We have no test on magnets, and in our tests on 54 other crystals with direct gaps over 1.2 eV, it missed the refractive index measured below the gap by 3% on average."}, "notes": ["The onsets share the error of HSE06's gap. We have no test on such magnets, and in our tests on 44 magnetic insulators of 3d metals HSE06 missed the measured gap by 0.7 eV on average.", "The remaining notes are on the crystal's structure and ground state.", "Without a U, the gap in r²SCAN+rVV10 of a compound with moments on an open d shell can be several times too narrow.", "r²SCAN+rVV10 can choose the wrong magnetic order, or give one to a crystal that really has none."], "caution": "Some of these results are doubtful; see the notes after them.", "structure": {"cell": {"a": 4.923, "b": 6.878, "c": 9.819, "alpha": 82.44, "beta": 88.31, "gamma": 82.94}, "sites": [["Ag", "1a", 0, 0, 0], ["Sr", "2i", 0.5013, 0.4739, 0.7546], ["Pb", "1b", 0, 0, 0.5], ["Cl", "2i", 0.0344, 0.3028, 0.2634], ["Cl", "2i", 0.0436, 0.1865, 0.7719], ["Cl", "2i", 0.425, 0.7666, -0.0265], ["Cl", "2i", 0.507, 0.7481, 0.4827]], "relaxed_in": "r²SCAN+rVV10", "starting_structure": "a calculated one from the Alexandria database"}, "values": {"refractive_index_at_long_wavelengths": 1.98, "electronic_permittivity": 3.91, "refractive_index_at_589_nm": 2.2, "refractive_index_at_589_nm_by_polarisation": {"at 46° from b": 1.84, "at 41° from c": 2.25, "at 44° from b": 2.47}, "birefringence_at_long_wavelengths": 0.238, "birefringence_at_589_nm": 0.631, "abbe_number": null, "onset_of_direct_absorption_at_1_per_μm_eV": 1.59, "onset_above_band_gap_eV": 0.07, "onset_of_direct_absorption_at_10_per_μm_eV": 2.36, "direct_absorption_at_589_nm_per_μm": 1.3, "efficiency_of_an_ideal_solar_cell_0.5_μm_thick_by_direct_absorption_percent": 18.5}, "ground_state": {"method": "r²SCAN+rVV10", "program": "dft", "energy_above_hull_meV_per_atom": 53, "magnetic_order": "antiferromagnetic"}, "notes_on_the_results": {"notes": ["Every transition is moved up by 0.90 eV, which makes the least direct gap 1.59 eV, as in HSE06. The band gap in HSE06 is 1.52 eV, and without phonons nothing is absorbed between the two.", "The transition across r²SCAN+rVV10's least direct gap is weak: its Kane energy 2|p|²/m is 0.03 eV, as a mean over polarisations. No transition at that point up to 3.0 eV higher has a mean Kane energy of 1 eV.", "The polarisations' onsets lie close together: their spread, from where one reaches 1 per μm to where all do, is 0.01 eV.", "Up to 9 eV, the mean ε₂, smoothed by 0.1 eV, has peaks of 2.1 at 2.7 eV, 0.93 at 4.2 eV and 4.7 at 6.6 eV.", "Light of 589 nm lies above the direct gap, so the index there is the real part of a complex one, which we haven't tested and which can change fast with the wavelength. The mean index rises by 0.0374 from 656 to 486 nm, for an Abbe number of 32.2, which doesn't count, since the crystal absorbs at or near those wavelengths.", "Sunlight (AM1.5G) offers 28.2 mA/cm² above the band gap of 1.52 eV, of which a film 500 nm thick on a mirror, with no reflection at its front, absorbs 16.6 by direct transitions. With only the radiative loss of a perfect absorber with that gap, a film's efficiency would be 18.5%. That is as uncertain as the absorption near the edge.", "The shift exceeds the gap that it corrects, so the strength of the absorption near the edge is uncertain. Where that absorption is strong, the index is uncertain too, even at long wavelengths. In a magnet one shift for all transitions is crude, and those within an ion's own shell, which colour many such crystals, are missing. If p, d or f levels of Pb form a band edge, spin–orbit coupling mixes them, which can brighten a weak or forbidden transition, though not one that parity forbids.", "The remaining notes are on the crystal's structure and ground state.", "The crystal's relaxation moved far from the starting structure."]}, "run_times": {"this_property": ["HSE06 single point with band energies (24 atoms, 18 k-points, bands at 7 k-points, spin-polarised): 1.7 min on 32 vCPUs (Intel Xeon).", "r²SCAN+rVV10 single point with independent-particle optics (24 atoms, 72 k-points, 246 bands, k·p interpolation between the k-points, spin-polarised): 5.7 min on 16 vCPUs (Intel Xeon).", "r²SCAN+rVV10 single point with independent-particle optics (24 atoms, 72 k-points, 1 k-point for the optics, 57 empty bands, spin-polarised): 2.5 min on 16 vCPUs (Intel Xeon).", "Together these used 3.1 vCPU-hours."]}}